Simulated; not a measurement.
{"material": "amorphous Si₀.₇Al₀.₃O₁.₃₅N₀.₃₄ on GaN", "family": "amorphous insulators on GaN and silicon carbide", "design": {"channel": "GaN", "host": "Si", "guest": "Al", "share": 0.3, "nitrogen": 0.2}, "what": "one periodic stack of amorphous Si₀.₇Al₀.₃O₁.₃₅N₀.₃₄ and GaN(0001), with two interfaces", "formula": "Al14Ga120H18N138O69Si33", "method": "Quenched from the melt with the learned potential PET-MAD, and partly relaxed in r²SCAN with the channel's inner planes held. The barriers use this stack's line-up, HSE06 edges for the channel, and dielectric-dependent PBE0 edges for the vibrating glass. The channel is two mirrored halves, whose backs are capped with hydrogen and face each other across a gap.", "check_against_measurements": {"summary": "Barriers for holes were compared with 18 photoemission values from three groups, mostly of simple oxides on GaN. A change of insulator within one group's values was 0.63 eV off, against 1.03 eV for predicting no change, but among the metal oxides alone it was hardly better than predicting no change. Barriers for electrons failed the same check (1.6 eV off, no better than no change), and oxynitrides, the interface's own dipole and the other properties are unchecked.", "properties": {"barrier for holes": {"bar": "missed, with an error in a change of 0.63 eV, where 0.5 was allowed and predicting no change gives 1.03", "least_change_taken_as_resolved": "0.65 eV"}}, "failed": {"barrier for electrons": "an error in a change of 1.63 eV, against a bar of 0.50 and 1.60 for predicting no change"}}, "known_limit": "Against 12 measured cases on GaN and SiC, ten of this method's conduction edges were within about 0.8 eV, as often high as low. MgO's was about 3 eV too low, and that of an oxide of Al and Ti 1.5 eV too high. So a change in the barrier for electrons between insulators was no better than predicting none.", "caveats": ["By our own rule, a cell is partly crystallised if its cations' strongest Bragg peak is over half a perfect crystal's. Glassy ones have 0.15 to 0.4 of it, and some lie between.", "The hybrid's gaps of these glasses can miss those of real films by about 2 eV either way. Silica's is 9.9 eV against a measured 8.9 (Afanas'ev and Stesmans, 2000), and MgO's barriers on GaN are 2.3 eV for holes and 0.1 for electrons, against a measured 1.2 and 2.8 (Supardan and colleagues, 2019)."], "against_photoemission": "This very pair wasn't compared. In the check's SiO₂ on GaN, the barrier for holes is within 0.1 eV of the median of 2 series of measurements (whose values span 1.2 eV). Nitrogen moves the valence edge, and this design may miss by another amount.", "quench_ps": 13.8, "partly_crystallised": false, "strongest_bragg_peak_of_the_cations": 0.196, "barriers_ev": {"electrons": 4.479, "holes": -0.368}, "r2scan_gap_at_one_k_point_ev": 0.065, "largest_force_left_ev_angstrom": 0.091, "structure_from_learned_potential": {"lattice_angstrom": [[9.567, 5.524, 0.0], [-9.567, 5.524, 0.0], [0.0, 0.0, 47.375]], "sites_fractional": [["Ga", 0.9941, 0.4933, 0.5928], ["Ga", 0.1598, 0.8297, 0.5856], ["Ga", 0.9963, 0.0005, 0.5909], ["Ga", 0.1682, 0.3334, 0.5887], ["Ga", 0.3366, 0.6719, 0.5949], ["Ga", 0.3319, 0.1662, 0.5903], ["Ga", 0.4999, 0.4959, 0.5913], ["Ga", 0.664, 0.8376, 0.5919], ["Ga", 0.4997, 0.0113, 0.5914], ["Ga", 0.6671, 0.3266, 0.5946], ["Ga", 0.8203, 0.66, 0.5956], ["Ga", 0.8322, 0.1625, 0.5895], ["N", 0.1639, 0.6626, 0.5809], ["N", 0.3254, 0.9958, 0.5775], ["N", 0.1664, 0.1656, 0.577], ["N", 0.3351, 0.5053, 0.5791], ["N", 0.4945, 0.8388, 0.5796], ["N", 0.5017, 0.3281, 0.5784], ["N", 0.6626, 0.6691, 0.5788], ["N", 0.8305, 0.9975, 0.5768], ["N", 0.6696, 0.1665, 0.5774], ["N", 0.8327, 0.5025, 0.5795], ["N", 0.9913, 0.828, 0.5803], ["N", 0.9989, 0.3317, 0.578], ["Ga", 0.1667, 0.6641, 0.5372], ["Ga", 0.3339, 0.0007, 0.5361], ["Ga", 0.1667, 0.1663, 0.5364], ["Ga", 0.3348, 0.5016, 0.5374], ["Ga", 0.4995, 0.834, 0.5379], ["Ga", 0.5014, 0.333, 0.5373], ["Ga", 0.6667, 0.6673, 0.5377], ["Ga", 0.8324, 0.9995, 0.5364], ["Ga", 0.6672, 0.1675, 0.5368], ["Ga", 0.8327, 0.5006, 0.5382], ["Ga", 0.9963, 0.8319, 0.5372], ["Ga", 0.9993, 0.333, 0.5367], ["N", 0.0, 0.5, 0.5239], ["N", 0.1667, 0.8333, 0.5239], ["N", 0.0, 0.0, 0.5239], ["N", 0.1667, 0.3333, 0.5239], ["N", 0.3333, 0.6667, 0.5239], ["N", 0.3333, 0.1667, 0.5239], ["N", 0.5, 0.5, 0.5239], ["N", 0.6667, 0.8333, 0.5239], ["N", 0.5, 0.0, 0.5239], ["N", 0.6667, 0.3333, 0.5239], ["N", 0.8333, 0.6667, 0.5239], ["N", 0.8333, 0.1667, 0.5239], ["Ga", 0.0, 0.5, 0.4826], ["Ga", 0.1667, 0.8333, 0.4826], ["Ga", 0.0, 0.0, 0.4826], ["Ga", 0.1667, 0.3333, 0.4826], ["Ga", 0.3333, 0.6667, 0.4826], ["Ga", 0.3333, 0.1667, 0.4826], ["Ga", 0.5, 0.5, 0.4826], ["Ga", 0.6667, 0.8333, 0.4826], ["Ga", 0.5, 0.0, 0.4826], ["Ga", 0.6667, 0.3333, 0.4826], ["Ga", 0.8333, 0.6667, 0.4826], ["Ga", 0.8333, 0.1667, 0.4826], ["N", 0.1667, 0.6667, 0.4691], ["N", 0.3333, 1.0, 0.4691], ["N", 0.1667, 0.1667, 0.4691], ["N", 0.3333, 0.5, 0.4691], ["N", 0.5, 0.8333, 0.4691], ["N", 0.5, 0.3333, 0.4691], ["N", 0.6667, 0.6667, 0.4691], ["N", 0.8333, 1.0, 0.4691], ["N", 0.6667, 0.1667, 0.4691], ["N", 0.8333, 0.5, 0.4691], ["N", 0.0, 0.8333, 0.4691], ["N", 1.0, 0.3333, 0.4691], ["Ga", 0.1667, 0.6667, 0.4278], ["Ga", 0.3333, 1.0, 0.4278], ["Ga", 0.1667, 0.1667, 0.4278], ["Ga", 0.3333, 0.5, 0.4278], ["Ga", 0.5, 0.8333, 0.4278], ["Ga", 0.5, 0.3333, 0.4278], ["Ga", 0.6667, 0.6667, 0.4278], ["Ga", 0.8333, 1.0, 0.4278], ["Ga", 0.6667, 0.1667, 0.4278], ["Ga", 0.8333, 0.5, 0.4278], ["Ga", 0.0, 0.8333, 0.4278], ["Ga", 1.0, 0.3333, 0.4278], ["N", 0.0, 0.5, 0.4143], ["N", 0.1667, 0.8333, 0.4143], ["N", 0.0, 0.0, 0.4143], ["N", 0.1667, 0.3333, 0.4143], ["N", 0.3333, 0.6667, 0.4143], ["N", 0.3333, 0.1667, 0.4143], ["N", 0.5, 0.5, 0.4143], ["N", 0.6667, 0.8333, 0.4143], ["N", 0.5, 0.0, 0.4143], ["N", 0.6667, 0.3333, 0.4143], ["N", 0.8333, 0.6667, 0.4143], ["N", 0.8333, 0.1667, 0.4143], ["Ga", 0.0, 0.5, 0.373], ["Ga", 0.1667, 0.8333, 0.373], ["Ga", 0.0, 0.0, 0.373], ["Ga", 0.1667, 0.3333, 0.373], ["Ga", 0.3333, 0.6667, 0.373], ["Ga", 0.3333, 0.1667, 0.373], ["Ga", 0.5, 0.5, 0.373], ["Ga", 0.6667, 0.8333, 0.373], ["Ga", 0.5, 0.0, 0.373], ["Ga", 0.6667, 0.3333, 0.373], ["Ga", 0.8333, 0.6667, 0.373], ["Ga", 0.8333, 0.1667, 0.373], ["N", 0.1667, 0.6667, 0.3594], ["N", 0.3333, 1.0, 0.3594], ["N", 0.1667, 0.1667, 0.3594], ["N", 0.3333, 0.5, 0.3594], ["N", 0.5, 0.8333, 0.3594], ["N", 0.5, 0.3333, 0.3594], ["N", 0.6667, 0.6667, 0.3594], ["N", 0.8333, 1.0, 0.3594], ["N", 0.6667, 0.1667, 0.3594], ["N", 0.8333, 0.5, 0.3594], ["N", 0.0, 0.8333, 0.3594], ["N", 1.0, 0.3333, 0.3594], ["H", 0.3333, 1.0, 0.3379], ["H", 0.1667, 0.1667, 0.3379], ["H", 0.3333, 0.5, 0.3379], ["H", 0.5, 0.8333, 0.3379], ["H", 0.6667, 0.6667, 0.3379], ["H", 0.6667, 0.1667, 0.3379], ["H", 0.8333, 0.5, 0.3379], ["H", 0.0, 0.8333, 0.3379], ["H", 1.0, 0.3333, 0.3379], ["Ga", 0.0105, 0.5148, 0.9975], ["Ga", 0.1686, 0.8345, 0.0005], ["Ga", 0.9991, 0.9987, 0.9983], ["Ga", 0.1695, 0.3356, 0.0065], ["Ga", 0.351, 0.6788, 0.0003], ["Ga", 0.338, 0.1743, 0.0007], ["Ga", 0.4981, 0.5035, 0.9983], ["Ga", 0.6486, 0.8219, 0.9997], ["Ga", 0.5046, 0.0041, 0.0029], ["Ga", 0.6658, 0.3335, 0.9987], ["Ga", 0.8312, 0.6692, 0.9964], ["Ga", 0.8342, 0.1638, 0.0072], ["N", 0.1782, 0.6732, 0.0135], ["N", 0.3355, 0.0055, 0.0125], ["N", 0.1671, 0.1675, 0.0139], ["N", 0.3333, 0.5019, 0.0144], ["N", 0.504, 0.8474, 0.0183], ["N", 0.5038, 0.3373, 0.0136], ["N", 0.6665, 0.6648, 0.0128], ["N", 0.8307, 0.9948, 0.0133], ["N", 0.6719, 0.1726, 0.0144], ["N", 0.8356, 0.502, 0.0104], ["N", 0.9994, 0.8313, 0.0128], ["N", 0.0012, 0.3384, 0.0112], ["Ga", 0.1693, 0.6682, 0.0546], ["Ga", 0.3332, 0.0001, 0.0548], ["Ga", 0.1666, 0.1649, 0.0555], ["Ga", 0.3359, 0.5024, 0.0556], ["Ga", 0.5008, 0.8346, 0.0572], ["Ga", 0.5008, 0.3344, 0.0546], ["Ga", 0.667, 0.6662, 0.0541], ["Ga", 0.8325, 0.9964, 0.0551], ["Ga", 0.6654, 0.1674, 0.056], ["Ga", 0.8334, 0.5011, 0.0533], ["Ga", 0.999, 0.8319, 0.0542], ["Ga", 0.0006, 0.336, 0.0559], ["N", 0.0, 0.5, 0.0683], ["N", 0.1667, 0.8333, 0.0683], ["N", 0.0, 0.0, 0.0683], ["N", 0.1667, 0.3333, 0.0683], ["N", 0.3333, 0.6667, 0.0683], ["N", 0.3333, 0.1667, 0.0683], ["N", 0.5, 0.5, 0.0683], ["N", 0.6667, 0.8333, 0.0683], ["N", 0.5, 0.0, 0.0683], ["N", 0.6667, 0.3333, 0.0683], ["N", 0.8333, 0.6667, 0.0683], ["N", 0.8333, 0.1667, 0.0683], ["Ga", 0.0, 0.5, 0.1096], ["Ga", 0.1667, 0.8333, 0.1096], ["Ga", 0.0, 0.0, 0.1096], ["Ga", 0.1667, 0.3333, 0.1096], ["Ga", 0.3333, 0.6667, 0.1096], ["Ga", 0.3333, 0.1667, 0.1096], ["Ga", 0.5, 0.5, 0.1096], ["Ga", 0.6667, 0.8333, 0.1096], ["Ga", 0.5, 0.0, 0.1096], ["Ga", 0.6667, 0.3333, 0.1096], ["Ga", 0.8333, 0.6667, 0.1096], ["Ga", 0.8333, 0.1667, 0.1096], ["N", 0.1667, 0.6667, 0.1232], ["N", 0.3333, 1.0, 0.1232], ["N", 0.1667, 0.1667, 0.1232], ["N", 0.3333, 0.5, 0.1232], ["N", 0.5, 0.8333, 0.1232], ["N", 0.5, 0.3333, 0.1232], ["N", 0.6667, 0.6667, 0.1232], ["N", 0.8333, 1.0, 0.1232], ["N", 0.6667, 0.1667, 0.1232], ["N", 0.8333, 0.5, 0.1232], ["N", 0.0, 0.8333, 0.1232], ["N", 1.0, 0.3333, 0.1232], ["Ga", 0.1667, 0.6667, 0.1645], ["Ga", 0.3333, 1.0, 0.1645], ["Ga", 0.1667, 0.1667, 0.1645], ["Ga", 0.3333, 0.5, 0.1645], ["Ga", 0.5, 0.8333, 0.1645], ["Ga", 0.5, 0.3333, 0.1645], ["Ga", 0.6667, 0.6667, 0.1645], ["Ga", 0.8333, 1.0, 0.1645], ["Ga", 0.6667, 0.1667, 0.1645], ["Ga", 0.8333, 0.5, 0.1645], ["Ga", 0.0, 0.8333, 0.1645], ["Ga", 1.0, 0.3333, 0.1645], ["N", 0.0, 0.5, 0.178], ["N", 0.1667, 0.8333, 0.178], ["N", 0.0, 0.0, 0.178], ["N", 0.1667, 0.3333, 0.178], ["N", 0.3333, 0.6667, 0.178], ["N", 0.3333, 0.1667, 0.178], ["N", 0.5, 0.5, 0.178], ["N", 0.6667, 0.8333, 0.178], ["N", 0.5, 0.0, 0.178], ["N", 0.6667, 0.3333, 0.178], ["N", 0.8333, 0.6667, 0.178], ["N", 0.8333, 0.1667, 0.178], ["Ga", 0.0, 0.5, 0.2193], ["Ga", 0.1667, 0.8333, 0.2193], ["Ga", 0.0, 0.0, 0.2193], ["Ga", 0.1667, 0.3333, 0.2193], ["Ga", 0.3333, 0.6667, 0.2193], ["Ga", 0.3333, 0.1667, 0.2193], ["Ga", 0.5, 0.5, 0.2193], ["Ga", 0.6667, 0.8333, 0.2193], ["Ga", 0.5, 0.0, 0.2193], ["Ga", 0.6667, 0.3333, 0.2193], ["Ga", 0.8333, 0.6667, 0.2193], ["Ga", 0.8333, 0.1667, 0.2193], ["N", 0.1667, 0.6667, 0.2328], ["N", 0.3333, 1.0, 0.2328], ["N", 0.1667, 0.1667, 0.2328], ["N", 0.3333, 0.5, 0.2328], ["N", 0.5, 0.8333, 0.2328], ["N", 0.5, 0.3333, 0.2328], ["N", 0.6667, 0.6667, 0.2328], ["N", 0.8333, 1.0, 0.2328], ["N", 0.6667, 0.1667, 0.2328], ["N", 0.8333, 0.5, 0.2328], ["N", 0.0, 0.8333, 0.2328], ["N", 1.0, 0.3333, 0.2328], ["H", 0.3333, 1.0, 0.2543], ["H", 0.1667, 0.1667, 0.2543], ["H", 0.3333, 0.5, 0.2543], ["H", 0.5, 0.8333, 0.2543], ["H", 0.6667, 0.6667, 0.2543], ["H", 0.6667, 0.1667, 0.2543], ["H", 0.8333, 0.5, 0.2543], ["H", 0.0, 0.8333, 0.2543], ["H", 1.0, 0.3333, 0.2543], ["N", 0.0345, 0.2368, 0.7778], ["O", 0.03, 0.4514, 0.6323], ["O", 0.1955, 0.454, 0.6826], ["O", 0.4504, 0.438, 0.9627], ["Al", 0.853, 0.1063, 0.788], ["Al", 0.0925, 0.6964, 0.8851], ["Si", 0.5552, 0.8552, 0.9509], ["N", 0.4032, 0.8102, 0.7827], ["Si", 0.4064, 0.5706, 0.7619], ["Si", 0.1427, 0.1692, 0.6427], ["Si", 0.3205, 0.0513, 0.7735], ["O", 0.6347, 0.4536, 0.6757], ["Si", 0.8332, 0.0071, 0.6441], ["Si", 0.4726, 0.7365, 0.8064], ["Al", 0.9994, 0.017, 0.693], ["N", 0.4856, 0.7189, 0.9721], ["O", 0.4172, 0.6436, 0.7329], ["Si", 0.7151, 0.2433, 0.8632], ["N", 0.9814, 0.6876, 0.9166], ["O", 0.1889, 0.706, 0.682], ["Si", 0.5208, 0.9734, 0.7951], ["O", 0.7839, 0.6444, 0.6338], ["O", 0.7467, 0.2338, 0.7256], ["Al", 0.0953, 0.6646, 0.7145], ["Si", 0.1498, 0.3659, 0.7994], ["Si", 0.1774, 0.9935, 0.8747], ["Si", 0.0448, 0.4148, 0.8577], ["O", 0.2609, 0.3351, 0.816], ["O", 0.3156, 0.1622, 0.9604], ["O", 0.8275, 0.0743, 0.8241], ["Si", 0.1195, 0.9398, 0.7262], ["O", 0.6998, 0.5587, 0.9065], ["N", 0.182, 0.4057, 0.8747], ["Si", 0.6058, 0.1477, 0.9417], ["O", 0.0604, 0.5739, 0.9613], ["N", 0.0381, 0.0355, 0.7319], ["Si", 0.3974, 0.1425, 0.9012], ["N", 0.883, 0.295, 0.8751], ["O", 0.2568, 0.5054, 0.7789], ["N", 0.0183, 0.008, 0.9597], ["Si", 0.3869, 0.09, 0.6466], ["Al", 0.6906, 0.0725, 0.7408], ["O", 0.7376, 0.8894, 0.8636], ["O", 0.4298, 0.592, 0.8261], ["Si", 0.6947, 0.9832, 0.8449], ["Al", 0.4032, 0.7917, 0.743], ["O", 0.3941, 0.6865, 0.8745], ["Si", 0.3595, 0.7003, 0.9065], ["O", 0.3162, 0.1955, 0.7724], ["O", 0.6188, 0.2683, 0.9621], ["O", 0.3153, 0.549, 0.9221], ["O", 0.7665, 0.3548, 0.6276], ["O", 0.4915, 0.0883, 0.9165], ["Al", 0.8848, 0.9515, 0.8829], ["O", 0.4453, 0.4453, 0.7653], ["O", 0.1987, 0.9121, 0.7874], ["O", 0.9639, 0.4952, 0.7164], ["O", 0.0935, 0.9227, 0.692], ["O", 0.843, 0.1649, 0.6316], ["Si", 0.536, 0.7655, 0.6523], ["Si", 0.0304, 0.1816, 0.7433], ["Al", 0.4372, 0.4338, 0.807], ["N", 0.1244, 0.1824, 0.6764], ["Si", 0.1873, 0.4002, 0.9109], ["O", 0.3798, 0.3821, 0.6829], ["O", 0.5008, 0.1276, 0.6215], ["O", 0.0422, 0.7748, 0.7366], ["O", 0.6396, 0.3235, 0.8786], ["N", 0.2254, 0.727, 0.9131], ["O", 0.0181, 0.6125, 0.7878], ["O", 0.4458, 0.1798, 0.6746], ["O", 0.4946, 0.4724, 0.8686], ["Al", 0.1321, 0.7529, 0.7694], ["O", 0.0295, 0.3491, 0.9231], ["O", 0.0539, 0.0253, 0.8708], ["Si", 0.6183, 0.2773, 0.802], ["O", 0.2208, 0.2917, 0.9289], ["O", 0.3127, 0.9197, 0.648], ["N", 0.5534, 0.8925, 0.824], ["O", 0.7567, 0.1921, 0.9285], ["O", 0.8393, 0.9819, 0.677], ["Al", 0.1987, 0.4832, 0.6475], ["O", 0.9943, 0.2656, 0.718], ["Si", 0.6354, 0.5565, 0.6505], ["O", 0.1375, 0.8429, 0.865], ["Si", 0.2215, 0.3324, 0.6954], ["O", 0.3439, 0.1095, 0.8685], ["O", 0.7625, 0.3546, 0.7838], ["O", 0.8012, 0.67, 0.9582], ["Si", 0.361, 0.3001, 0.7457], ["N", 0.9897, 0.0364, 0.629], ["O", 0.583, 0.6601, 0.6644], ["Al", 0.371, 0.5288, 0.8614], ["O", 0.8926, 0.081, 0.9085], ["O", 0.2219, 0.7177, 0.741], ["O", 0.5304, 0.9465, 0.7301], ["O", 0.2733, 0.1344, 0.631], ["O", 0.0471, 0.5605, 0.8627], ["N", 0.2225, 0.2992, 0.7307], ["Si", 0.3673, 0.3138, 0.9416], ["N", 0.0413, 0.397, 0.8212], ["Si", 0.3206, 0.7881, 0.6625], ["Si", 0.1081, 0.6994, 0.9388], ["Si", 0.4897, 0.3313, 0.6899], ["O", 0.4798, 0.8416, 0.674], ["O", 0.8676, 0.3097, 0.6767], ["O", 0.6756, 0.0636, 0.7798], ["Si", 0.5768, 0.4257, 0.89], ["O", 0.5425, 0.0001, 0.962], ["O", 0.1704, 0.8492, 0.9599], ["O", 0.6481, 0.0744, 0.8662], ["O", 0.8443, 0.0618, 0.75], ["O", 0.1902, 0.3295, 0.6284], ["Si", 0.8938, 0.3315, 0.711], ["N", 0.6711, 0.8827, 0.6307], ["O", 0.5401, 0.6785, 0.7824], ["O", 0.8445, 0.8328, 0.9131], ["O", 0.5139, 0.4605, 0.628], ["N", 0.4546, 0.306, 0.9131], ["O", 0.5535, 0.3751, 0.8097], ["Si", 0.889, 0.2313, 0.9076], ["O", 0.6972, 0.264, 0.8304], ["O", 0.2821, 0.0113, 0.7386], ["N", 0.4788, 0.1054, 0.7916], ["O", 0.2265, 0.0271, 0.9112], ["O", 0.5084, 0.8287, 0.9188], ["O", 0.4805, 0.3084, 0.7239], ["Al", 0.1662, 0.0024, 0.9469], ["Si", 0.8713, 0.3219, 0.644], ["Al", 0.9307, 0.4475, 0.7985], ["O", 0.7231, 0.9266, 0.9569], ["Si", 0.8299, 0.6787, 0.9244], ["Al", 0.8732, 0.967, 0.9383], ["N", 0.3457, 0.6719, 0.6366]]}, "structure_after_r2scan": {"lattice_angstrom": [[9.567, 5.524, 0.0], [-9.567, 5.524, 0.0], [0.0, 0.0, 47.375]], "sites_fractional": [["Ga", 0.994, 0.4928, 0.5938], ["Ga", 0.1613, 0.8305, 0.5867], ["Ga", 0.998, 0.0022, 0.5913], ["Ga", 0.1697, 0.3346, 0.5891], ["Ga", 0.3374, 0.672, 0.5949], ["Ga", 0.3339, 0.1669, 0.5912], ["Ga", 0.501, 0.4967, 0.5917], ["Ga", 0.6651, 0.839, 0.5923], ["Ga", 0.5, 0.0123, 0.5919], ["Ga", 0.6662, 0.3258, 0.5956], ["Ga", 0.821, 0.6606, 0.596], ["Ga", 0.8331, 0.1633, 0.5903], ["N", 0.1639, 0.6625, 0.5809], ["N", 0.326, 0.9965, 0.5776], ["N", 0.1687, 0.167, 0.5772], ["N", 0.3367, 0.5061, 0.5789], ["N", 0.4954, 0.8398, 0.5796], ["N", 0.5025, 0.3291, 0.5785], ["N", 0.6636, 0.67, 0.5789], ["N", 0.8316, 0.9991, 0.5769], ["N", 0.6705, 0.1673, 0.5778], ["N", 0.8332, 0.5024, 0.5799], ["N", 0.9925, 0.8288, 0.5805], ["N", 0.9997, 0.3322, 0.5783], ["Ga", 0.1664, 0.6641, 0.5377], ["Ga", 0.3338, 0.0009, 0.5364], ["Ga", 0.1672, 0.1666, 0.5367], ["Ga", 0.3351, 0.5018, 0.5376], ["Ga", 0.4995, 0.8344, 0.5381], ["Ga", 0.5014, 0.333, 0.5376], ["Ga", 0.6668, 0.6674, 0.538], ["Ga", 0.8325, 0.9998, 0.5367], ["Ga", 0.6674, 0.1678, 0.5372], ["Ga", 0.8328, 0.5005, 0.5387], ["Ga", 0.9964, 0.8318, 0.5376], ["Ga", 0.9994, 0.333, 0.5371], ["N", 0.0, 0.5, 0.5239], ["N", 0.1667, 0.8333, 0.5239], ["N", 0.0, 0.0, 0.5239], ["N", 0.1667, 0.3333, 0.5239], ["N", 0.3333, 0.6667, 0.5239], ["N", 0.3333, 0.1667, 0.5239], ["N", 0.5, 0.5, 0.5239], ["N", 0.6667, 0.8333, 0.5239], ["N", 0.5, 0.0, 0.5239], ["N", 0.6667, 0.3333, 0.5239], ["N", 0.8333, 0.6667, 0.5239], ["N", 0.8333, 0.1667, 0.5239], ["Ga", 0.0, 0.5, 0.4826], ["Ga", 0.1667, 0.8333, 0.4826], ["Ga", 0.0, 0.0, 0.4826], ["Ga", 0.1667, 0.3333, 0.4826], ["Ga", 0.3333, 0.6667, 0.4826], ["Ga", 0.3333, 0.1667, 0.4826], ["Ga", 0.5, 0.5, 0.4826], ["Ga", 0.6667, 0.8333, 0.4826], ["Ga", 0.5, 0.0, 0.4826], ["Ga", 0.6667, 0.3333, 0.4826], ["Ga", 0.8333, 0.6667, 0.4826], ["Ga", 0.8333, 0.1667, 0.4826], ["N", 0.1667, 0.6667, 0.4691], ["N", 0.3333, 1.0, 0.4691], ["N", 0.1667, 0.1667, 0.4691], ["N", 0.3333, 0.5, 0.4691], ["N", 0.5, 0.8333, 0.4691], ["N", 0.5, 0.3333, 0.4691], ["N", 0.6667, 0.6667, 0.4691], ["N", 0.8333, 1.0, 0.4691], ["N", 0.6667, 0.1667, 0.4691], ["N", 0.8333, 0.5, 0.4691], ["N", 0.0, 0.8333, 0.4691], ["N", 1.0, 0.3333, 0.4691], ["Ga", 0.1667, 0.6667, 0.4278], ["Ga", 0.3333, 1.0, 0.4278], ["Ga", 0.1667, 0.1667, 0.4278], ["Ga", 0.3333, 0.5, 0.4278], ["Ga", 0.5, 0.8333, 0.4278], ["Ga", 0.5, 0.3333, 0.4278], ["Ga", 0.6667, 0.6667, 0.4278], ["Ga", 0.8333, 1.0, 0.4278], ["Ga", 0.6667, 0.1667, 0.4278], ["Ga", 0.8333, 0.5, 0.4278], ["Ga", 0.0, 0.8333, 0.4278], ["Ga", 1.0, 0.3333, 0.4278], ["N", 0.0, 0.5, 0.4143], ["N", 0.1667, 0.8333, 0.4143], ["N", 0.0, 0.0, 0.4143], ["N", 0.1667, 0.3333, 0.4143], ["N", 0.3333, 0.6667, 0.4143], ["N", 0.3333, 0.1667, 0.4143], ["N", 0.5, 0.5, 0.4143], ["N", 0.6667, 0.8333, 0.4143], ["N", 0.5, 0.0, 0.4143], ["N", 0.6667, 0.3333, 0.4143], ["N", 0.8333, 0.6667, 0.4143], ["N", 0.8333, 0.1667, 0.4143], ["Ga", 0.0, 0.5, 0.373], ["Ga", 0.1667, 0.8333, 0.373], ["Ga", 0.0, 0.0, 0.373], ["Ga", 0.1667, 0.3333, 0.373], ["Ga", 0.3333, 0.6667, 0.373], ["Ga", 0.3333, 0.1667, 0.373], ["Ga", 0.5, 0.5, 0.373], ["Ga", 0.6667, 0.8333, 0.373], ["Ga", 0.5, 0.0, 0.373], ["Ga", 0.6667, 0.3333, 0.373], ["Ga", 0.8333, 0.6667, 0.373], ["Ga", 0.8333, 0.1667, 0.373], ["N", 0.1667, 0.6667, 0.3594], ["N", 0.3333, 1.0, 0.3594], ["N", 0.1667, 0.1667, 0.3594], ["N", 0.3333, 0.5, 0.3594], ["N", 0.5, 0.8333, 0.3594], ["N", 0.5, 0.3333, 0.3594], ["N", 0.6667, 0.6667, 0.3594], ["N", 0.8333, 1.0, 0.3594], ["N", 0.6667, 0.1667, 0.3594], ["N", 0.8333, 0.5, 0.3594], ["N", 0.0, 0.8333, 0.3594], ["N", 1.0, 0.3333, 0.3594], ["H", 0.3333, 1.0, 0.3379], ["H", 0.1667, 0.1667, 0.3379], ["H", 0.3333, 0.5, 0.3379], ["H", 0.5, 0.8333, 0.3379], ["H", 0.6667, 0.6667, 0.3379], ["H", 0.6667, 0.1667, 0.3379], ["H", 0.8333, 0.5, 0.3379], ["H", 0.0, 0.8333, 0.3379], ["H", 1.0, 0.3333, 0.3379], ["Ga", 0.0081, 0.5108, 0.9977], ["Ga", 0.167, 0.831, 0.0003], ["Ga", 0.9976, 0.995, 0.9981], ["Ga", 0.1691, 0.333, 0.0057], ["Ga", 0.3479, 0.6746, 0.0005], ["Ga", 0.3374, 0.1719, 0.0], ["Ga", 0.4961, 0.5038, 0.997], ["Ga", 0.6482, 0.8197, 0.9991], ["Ga", 0.5032, 0.001, 0.0024], ["Ga", 0.663, 0.3293, 0.9982], ["Ga", 0.8296, 0.6655, 0.9961], ["Ga", 0.8327, 0.1614, 0.0063], ["N", 0.176, 0.6703, 0.0136], ["N", 0.3345, 0.0027, 0.0125], ["N", 0.1662, 0.1647, 0.0137], ["N", 0.3317, 0.499, 0.0146], ["N", 0.5033, 0.8449, 0.018], ["N", 0.5025, 0.3357, 0.0132], ["N", 0.6656, 0.6628, 0.0126], ["N", 0.8303, 0.9932, 0.0132], ["N", 0.67, 0.169, 0.0143], ["N", 0.8335, 0.4983, 0.0106], ["N", 0.998, 0.8276, 0.0129], ["N", 0.0002, 0.3357, 0.0116], ["Ga", 0.1691, 0.668, 0.0545], ["Ga", 0.3333, 0.9999, 0.0545], ["Ga", 0.1666, 0.1647, 0.0552], ["Ga", 0.3355, 0.5017, 0.0554], ["Ga", 0.5008, 0.8347, 0.0569], ["Ga", 0.5006, 0.3344, 0.0541], ["Ga", 0.6667, 0.6657, 0.0538], ["Ga", 0.8325, 0.9964, 0.0548], ["Ga", 0.6653, 0.167, 0.0557], ["Ga", 0.8327, 0.5004, 0.0531], ["Ga", 0.9987, 0.8313, 0.054], ["Ga", 0.0004, 0.3356, 0.0555], ["N", 0.0, 0.5, 0.0683], ["N", 0.1667, 0.8333, 0.0683], ["N", 0.0, 0.0, 0.0683], ["N", 0.1667, 0.3333, 0.0683], ["N", 0.3333, 0.6667, 0.0683], ["N", 0.3333, 0.1667, 0.0683], ["N", 0.5, 0.5, 0.0683], ["N", 0.6667, 0.8333, 0.0683], ["N", 0.5, 0.0, 0.0683], ["N", 0.6667, 0.3333, 0.0683], ["N", 0.8333, 0.6667, 0.0683], ["N", 0.8333, 0.1667, 0.0683], ["Ga", 0.0, 0.5, 0.1096], ["Ga", 0.1667, 0.8333, 0.1096], ["Ga", 0.0, 0.0, 0.1096], ["Ga", 0.1667, 0.3333, 0.1096], ["Ga", 0.3333, 0.6667, 0.1096], ["Ga", 0.3333, 0.1667, 0.1096], ["Ga", 0.5, 0.5, 0.1096], ["Ga", 0.6667, 0.8333, 0.1096], ["Ga", 0.5, 0.0, 0.1096], ["Ga", 0.6667, 0.3333, 0.1096], ["Ga", 0.8333, 0.6667, 0.1096], ["Ga", 0.8333, 0.1667, 0.1096], ["N", 0.1667, 0.6667, 0.1232], ["N", 0.3333, 1.0, 0.1232], ["N", 0.1667, 0.1667, 0.1232], ["N", 0.3333, 0.5, 0.1232], ["N", 0.5, 0.8333, 0.1232], ["N", 0.5, 0.3333, 0.1232], ["N", 0.6667, 0.6667, 0.1232], ["N", 0.8333, 1.0, 0.1232], ["N", 0.6667, 0.1667, 0.1232], ["N", 0.8333, 0.5, 0.1232], ["N", 0.0, 0.8333, 0.1232], ["N", 1.0, 0.3333, 0.1232], ["Ga", 0.1667, 0.6667, 0.1645], ["Ga", 0.3333, 1.0, 0.1645], ["Ga", 0.1667, 0.1667, 0.1645], ["Ga", 0.3333, 0.5, 0.1645], ["Ga", 0.5, 0.8333, 0.1645], ["Ga", 0.5, 0.3333, 0.1645], ["Ga", 0.6667, 0.6667, 0.1645], ["Ga", 0.8333, 1.0, 0.1645], ["Ga", 0.6667, 0.1667, 0.1645], ["Ga", 0.8333, 0.5, 0.1645], ["Ga", 0.0, 0.8333, 0.1645], ["Ga", 1.0, 0.3333, 0.1645], ["N", 0.0, 0.5, 0.178], ["N", 0.1667, 0.8333, 0.178], ["N", 0.0, 0.0, 0.178], ["N", 0.1667, 0.3333, 0.178], ["N", 0.3333, 0.6667, 0.178], ["N", 0.3333, 0.1667, 0.178], ["N", 0.5, 0.5, 0.178], ["N", 0.6667, 0.8333, 0.178], ["N", 0.5, 0.0, 0.178], ["N", 0.6667, 0.3333, 0.178], ["N", 0.8333, 0.6667, 0.178], ["N", 0.8333, 0.1667, 0.178], ["Ga", 0.0, 0.5, 0.2193], ["Ga", 0.1667, 0.8333, 0.2193], ["Ga", 0.0, 0.0, 0.2193], ["Ga", 0.1667, 0.3333, 0.2193], ["Ga", 0.3333, 0.6667, 0.2193], ["Ga", 0.3333, 0.1667, 0.2193], ["Ga", 0.5, 0.5, 0.2193], ["Ga", 0.6667, 0.8333, 0.2193], ["Ga", 0.5, 0.0, 0.2193], ["Ga", 0.6667, 0.3333, 0.2193], ["Ga", 0.8333, 0.6667, 0.2193], ["Ga", 0.8333, 0.1667, 0.2193], ["N", 0.1667, 0.6667, 0.2328], ["N", 0.3333, 1.0, 0.2328], ["N", 0.1667, 0.1667, 0.2328], ["N", 0.3333, 0.5, 0.2328], ["N", 0.5, 0.8333, 0.2328], ["N", 0.5, 0.3333, 0.2328], ["N", 0.6667, 0.6667, 0.2328], ["N", 0.8333, 1.0, 0.2328], ["N", 0.6667, 0.1667, 0.2328], ["N", 0.8333, 0.5, 0.2328], ["N", 0.0, 0.8333, 0.2328], ["N", 1.0, 0.3333, 0.2328], ["H", 0.3333, 1.0, 0.2543], ["H", 0.1667, 0.1667, 0.2543], ["H", 0.3333, 0.5, 0.2543], ["H", 0.5, 0.8333, 0.2543], ["H", 0.6667, 0.6667, 0.2543], ["H", 0.6667, 0.1667, 0.2543], ["H", 0.8333, 0.5, 0.2543], ["H", 0.0, 0.8333, 0.2543], ["H", 1.0, 0.3333, 0.2543], ["N", 0.0392, 0.2248, 0.779], ["O", 0.0313, 0.4514, 0.6331], ["O", 0.2082, 0.4648, 0.6838], ["O", 0.4387, 0.4247, 0.9627], ["Al", 0.8559, 0.0945, 0.7888], ["Al", 0.0874, 0.6832, 0.8855], ["Si", 0.5492, 0.8412, 0.9505], ["N", 0.3904, 0.7976, 0.7837], ["Si", 0.4064, 0.561, 0.7629], ["Si", 0.1441, 0.1747, 0.6432], ["Si", 0.3233, 0.0462, 0.7715], ["O", 0.6379, 0.4567, 0.6762], ["Si", 0.8347, 0.009, 0.6446], ["Si", 0.4702, 0.7264, 0.8072], ["Al", 0.0078, 0.0265, 0.6924], ["N", 0.4805, 0.708, 0.9726], ["O", 0.413, 0.628, 0.7333], ["Si", 0.7071, 0.2233, 0.8634], ["N", 0.9769, 0.676, 0.9171], ["O", 0.1872, 0.7034, 0.6814], ["Si", 0.5195, 0.9661, 0.7951], ["O", 0.7844, 0.6472, 0.634], ["O", 0.7515, 0.2258, 0.7272], ["Al", 0.0955, 0.6616, 0.7154], ["Si", 0.1501, 0.3537, 0.8009], ["Si", 0.1709, 0.9796, 0.8745], ["Si", 0.0392, 0.4007, 0.8582], ["O", 0.2624, 0.3278, 0.8188], ["O", 0.3099, 0.1502, 0.9603], ["O", 0.8243, 0.0608, 0.825], ["Si", 0.1285, 0.9397, 0.7224], ["O", 0.6942, 0.5435, 0.9065], ["N", 0.1748, 0.39, 0.8752], ["Si", 0.5991, 0.1347, 0.9414], ["O", 0.0579, 0.5635, 0.9616], ["N", 0.0445, 0.0317, 0.7307], ["Si", 0.3915, 0.1296, 0.9008], ["N", 0.876, 0.2799, 0.8751], ["O", 0.259, 0.4964, 0.7808], ["N", 0.0122, 0.9953, 0.9596], ["Si", 0.3855, 0.0907, 0.6473], ["Al", 0.6981, 0.0628, 0.7416], ["O", 0.728, 0.8684, 0.8632], ["O", 0.4349, 0.5834, 0.8262], ["Si", 0.6898, 0.9684, 0.8453], ["Al", 0.4087, 0.7814, 0.7414], ["O", 0.386, 0.6665, 0.8746], ["Si", 0.3524, 0.6838, 0.9064], ["O", 0.3166, 0.1895, 0.7724], ["O", 0.6111, 0.2533, 0.9624], ["O", 0.305, 0.5338, 0.9229], ["O", 0.7682, 0.3556, 0.6283], ["O", 0.4835, 0.0738, 0.9165], ["Al", 0.876, 0.9343, 0.8824], ["O", 0.4495, 0.4394, 0.7675], ["O", 0.2081, 0.9065, 0.7864], ["O", 0.9716, 0.4883, 0.718], ["O", 0.1239, 0.9577, 0.6877], ["O", 0.842, 0.1656, 0.6319], ["Si", 0.5366, 0.7669, 0.6525], ["Si", 0.0345, 0.1729, 0.7441], ["Al", 0.4366, 0.4186, 0.8082], ["N", 0.1205, 0.1958, 0.676], ["Si", 0.1789, 0.3848, 0.911], ["O", 0.3815, 0.3782, 0.6832], ["O", 0.4978, 0.1311, 0.6213], ["O", 0.0382, 0.7739, 0.727], ["O", 0.6328, 0.3063, 0.8787], ["N", 0.2221, 0.716, 0.9133], ["O", 0.0472, 0.6079, 0.7881], ["O", 0.4526, 0.182, 0.6748], ["O", 0.4878, 0.4549, 0.8683], ["Al", 0.1958, 0.7475, 0.7768], ["O", 0.0207, 0.3309, 0.9235], ["O", 0.0461, 0.0099, 0.871], ["Si", 0.6198, 0.2672, 0.8022], ["O", 0.2134, 0.2766, 0.9288], ["O", 0.315, 0.9199, 0.6471], ["N", 0.5477, 0.8828, 0.8241], ["O", 0.7501, 0.1773, 0.9288], ["O", 0.8424, 0.9835, 0.6773], ["Al", 0.2006, 0.4852, 0.6487], ["O", 0.9993, 0.2599, 0.7188], ["Si", 0.6367, 0.5583, 0.6511], ["O", 0.133, 0.8291, 0.8652], ["Si", 0.2261, 0.3377, 0.6964], ["O", 0.3373, 0.0964, 0.8682], ["O", 0.7717, 0.3541, 0.7867], ["O", 0.7925, 0.6552, 0.9582], ["Si", 0.3652, 0.2976, 0.7462], ["N", 0.9916, 0.0416, 0.6291], ["O", 0.5821, 0.6607, 0.6647], ["Al", 0.3622, 0.509, 0.8607], ["O", 0.8831, 0.0639, 0.9082], ["O", 0.2299, 0.721, 0.7405], ["O", 0.5415, 0.934, 0.7302], ["O", 0.2734, 0.1367, 0.6317], ["O", 0.0396, 0.5452, 0.8637], ["N", 0.2297, 0.3004, 0.7313], ["Si", 0.3604, 0.3008, 0.9412], ["N", 0.041, 0.3854, 0.822], ["Si", 0.3193, 0.7876, 0.6624], ["Si", 0.1048, 0.6885, 0.9388], ["Si", 0.494, 0.3322, 0.6905], ["O", 0.4786, 0.8414, 0.6741], ["O", 0.869, 0.3062, 0.6777], ["O", 0.6755, 0.0469, 0.7803], ["Si", 0.5719, 0.4104, 0.8897], ["O", 0.537, 0.9871, 0.9618], ["O", 0.1669, 0.839, 0.9601], ["O", 0.6448, 0.0555, 0.8682], ["O", 0.8508, 0.055, 0.7509], ["O", 0.1954, 0.3348, 0.6283], ["Si", 0.8982, 0.3253, 0.7124], ["N", 0.6718, 0.8848, 0.6309], ["O", 0.5401, 0.6811, 0.7817], ["O", 0.8382, 0.8179, 0.9131], ["O", 0.5169, 0.4621, 0.6283], ["N", 0.4502, 0.2926, 0.9133], ["O", 0.5556, 0.3643, 0.811], ["Si", 0.8811, 0.2151, 0.9073], ["O", 0.6779, 0.2293, 0.8307], ["O", 0.2884, 0.011, 0.7369], ["N", 0.4831, 0.1, 0.7895], ["O", 0.2205, 0.0148, 0.911], ["O", 0.5028, 0.812, 0.9187], ["O", 0.4876, 0.3104, 0.7246], ["Al", 0.1608, 0.9904, 0.9465], ["Si", 0.8722, 0.3223, 0.6452], ["Al", 0.9432, 0.4452, 0.7989], ["O", 0.7176, 0.9117, 0.9573], ["Si", 0.8239, 0.6645, 0.9243], ["Al", 0.8668, 0.9527, 0.9379], ["N", 0.3473, 0.6734, 0.6364]]}, "definitions": "The barrier for holes is the channel's valence edge less the insulator's, and that for electrons is the insulator's conduction edge less the channel's. By our own rule, the glass's valence edge passes over one filled level for every 20 anions, which in oxides usually puts it 0.2 to 0.7 eV under the highest, and with nitrogen can put it further. Its conduction edge passes over up to as many empty levels that are spread over fewer than ten atoms.", "run_times": ["r²SCAN and HSE06 on the channel's crystal (4 atoms): 11 s on 16 vCPUs (Intel Xeon).", "melt, quench and vibrations of the glass with PET-MAD, 6 runs (118 atoms): 1,729 to 2,228 s each on 4 vCPUs (AMD EPYC).", "r²SCAN relaxation of the glass in the DFT code, 6 runs (118 atoms): 76 to 259 s each on 16 vCPUs (AMD EPYC, Intel Xeon).", "levels of the glass in the DFT code, once with HSE06 and twice with dielectric-dependent PBE0, 6 runs (118 atoms): 146 to 494 s each on 16 vCPUs (AMD EPYC, Intel Xeon).", "melt and quench of the insulator on the channel with PET-MAD, 10 runs (302 atoms): 1,035 to 1,381 s each on 16 vCPUs (AMD EPYC, Intel Xeon).", "r²SCAN relaxation of the stack in the DFT code, 10 runs (392 atoms): 375 to 962 s each on 16 vCPUs (AMD EPYC, Intel Xeon)."]}